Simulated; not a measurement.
{"formula": "BaTe2O6", "space_group": "Cmcm", "property": "point defect", "of": {"defect": "interstitial H"}, "method": {"name": "DD-RSH-CAM supercell at one k-point, with the atoms held where r²SCAN left them after a search in PBEsol, and corrected for its size", "program": "VASP 6.6.1, with our DFT code for the band gap and the permittivities, and pydefect 0.10.1 for the correction", "known_error": "This sort of defect wasn't checked systematically, but donors' levels deeper than 0.1 eV were 0.4 eV from measured ones on average, and anion vacancies' 0.2 eV."}, "notes": ["Charges from +1 to −1 were calculated, in a supercell of 72 atoms whose images lie 10.2 Å apart. There, at one mean-value k-point, away from Γ, VASP relaxed eleven defect structures with PBEsol, and then, with r²SCAN, the best at each charge that the defect held. A relaxation stops, often at its first step in the second functional, once it is predicted to gain under 4 meV more in the first or 8 meV in the second, and that gain is counted. One that runs out of steps may have up to 50 meV left. The size correction (after Kumagai and Oba) uses a static permittivity of 10 to 38 by axis.", "VASP then ran DD-RSH-CAM on three of the defect's structures and on the perfect cell, with the atoms held. Those are the states that were stable in r²SCAN or might become so, and the hybrid hasn't tested any other charge. The valence-band top is the perfect cell's highest level, moved by r²SCAN's step from its k-point to the true top, and the gap of 4.5 eV is DD-RSH-CAM's by our DFT code. These values leave out spin–orbit coupling, which hardly changes the ground state's gap. DD-RSH-CAM's share of exact exchange falls from 100% at short range to 24% at long range, which is the inverse of the crystal's electronic permittivity, and is half way between at 0.3 Å.", "Only its likeliest places were calculated, so a lower one may have been missed. Only the nearest neighbours are listed, so longer bonds may be left out.", "In our tests on nine oxides of Zn, Cd or main-group metals, DD-RSH-CAM's gap was always wider than the measured one, by 0.7 eV on average. So this gap may be too wide, and levels may lie nearer one edge or both than is given.", "The remaining notes are on the crystal's structure and ground state.", "The gap in r²SCAN is typically 20 to 30% too narrow, by our tests."], "caution": "Some of these results are doubtful; see the notes after them.", "structure": {"cell": {"a": 5.598, "b": 12.87, "c": 7.363}, "sites": [["Ba", "4c", 0, 0.2796, 0.25], ["Te", "4a", 0, 0, 0], ["Te", "4c", 0, 0.5852, 0.25], ["O", "4c", 0, 0.7272, 0.25], ["O", "4c", 0, 0.953, 0.25], ["O", "16h", 0.2362, 0.1051, 0.0449]], "relaxed_in": "r²SCAN", "starting_structure": "a calculated one from the Materials Project"}, "values": {"host_band_gap_eV": 4.54, "stable_charges": null, "transition_levels": [{"charges": "+1/-1", "above_valence_band_eV": null, "below_conduction_band_eV": null}]}, "ground_state": {"method": "r²SCAN", "program": "our DFT code", "energy_above_hull_meV_per_atom": 0, "magnetic_order": "none"}, "notes_on_the_results": {"notes": ["As the Fermi level rises through the gap, the defect's charge seems to go from +1 to −1. (+1/−1) isn't settled: at a charge of 0, the search for a trapped electron found only one that has at most a quarter of its orbital on any one atom, and whose depth this method can't give. Such a carrier can still be a small polaron that one atom shares with its neighbours. By r²SCAN or r²SCAN+rVV10, with the self-interaction taken out, most that we examined had over two thirds of their orbital on seven atoms. Whatever that state's energy, the charges +1 and −1 cross 3.16 eV above the valence-band top and 1.38 eV below the conduction-band bottom, so the donor level is at least that deep. The charge of −1 may not be stable at all, since the state at a charge of 0 may lie lower.", "Counting from the valence-band top, the study from r²SCAN's energies, in HSE06's gap of 3.3 eV, has (+1/−1) unsettled at 2.43 eV.", "At a charge of +1, it has 1 O at 0.98 Å. At a charge of −1, it has 1 O at 0.99 Å, and 2 O atoms have moved 0.7 to 0.8 Å off their sites.", "At a charge of −1, DD-RSH-CAM leaves a force of 1.0 eV/Å, net of any in the perfect cell, on an atom, so that state might gain up to some tenths of an eV by relaxing.", "In r²SCAN the lowest state at a charge of −1 came from the proton's own structure, and lies 2.07 eV below the best from the other starting structures. From +1 to that state the H stays bonded to O, and one Te–O bond lengthens from 1.95 to 2.68 Å."]}, "run_times": {"this_property": ["Our DFT code, r²SCAN DFPT permittivity and Born charges with their ground state (18 atoms, 72 k-points, further k-points of its own for the field's response): 17 s on 16 vCPUs (AMD EPYC).", "Our DFT code, RPA@r²SCAN dielectric matrix at one q-point with its ground state (18 atoms, 4 k-points, 1,106 empty bands, 150 eV screening cutoff): 33 s on 16 vCPUs (AMD EPYC).", "Our DFT code, DD-RSH-CAM single point (18 atoms, 45 k-points): 64 s on 16 vCPUs (AMD EPYC).", "Our DFT code, DD-RSH-CAM's screened stand-in single point with band energies (18 atoms, 45 k-points, bands at 2 k-points): 2.4 min on 16 vCPUs (AMD EPYC).", "Our DFT code, r²SCAN single point (18 atoms, 45 k-points): 13 s on 4 vCPUs (AMD EPYC).", "Our DFT code, HSE06 single point with band energies (18 atoms, 45 k-points, bands at 2 k-points): 80 s on 16 vCPUs (AMD EPYC).", "Our DFT code, r²SCAN single point with band energies (18 atoms, 96 k-points, bands at 4 k-points): 17 s on 4 vCPUs (AMD EPYC).", "Our DFT code, r²SCAN DFPT Γ-point phonons, permittivity and Born charges with their ground state (18 atoms, 72 k-points, further k-points of its own for the field's response): 59 s on 16 vCPUs (AMD EPYC).", "pydefect, finite-size charge corrections, 21 runs: 2 to 3 s each on 4 vCPUs, summing to 51 s.", "Its runs, timed or not, include those on the perfect crystal, and the semilocal search for the defect's structures."]}}